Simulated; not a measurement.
{"material": "HfO2 with Ca on 6.25% of the cation sites and compensating vacancies on 3.12% of the O sites, stress-free", "wanted": "its permittivity, stiffness and piezoelectric constants", "series": ["Fluorite oxides with 2 Ca on cation sites and 2 anion vacancies, in a cell of 32 formula units, stress-free: the host changes", "HfO2 with 2 X on cation sites and 2 anion vacancies, in a cell of 32 formula units, stress-free: the element X changes", "HfO2 with n Ca on cation sites and n anion vacancies, in a cell of 32 formula units, stress-free: the number n changes"], "method": "Plane-wave PAW DFT in our DFT code, at 0 K, in a neutral periodic cell of 32 formula units, Hf30Ca2O62, with a smooth cutoff centred at 570 eV (510 in HSE06). Structures were searched with the learned potential PET-MAD, and relaxed on the forces of r²SCAN+rVV10. The cations are in one fixed quasi-random arrangement. Vacancies and guest anions are on the lowest sites that a search of each stress-free phase found. The search for the tetragonal phase leans against forms in which Hf and Zr lose their eighth bond, so such a form can lie lower. The cell's edges are relaxed and its angles held, but for the monoclinic one. Values in r²SCAN, PBEsol, LDA and HSE06 are each relaxed again in that functional, on its own lattice. Gaps are between the last filled and the first empty level on four k-points that include Γ, after a search for lower electronic states. Optical permittivities and Born charges are by perturbation theory, on k-points that our DFT code refines. The ions' harmonic response, the stiffness and the Berry phases are by finite differences on the k-point (¼, ¼, ¼), and in HSE06 on those four points.", "definitions": "Permittivities are relative and at fixed strain, stiffnesses are at fixed field, and piezoelectric constants are the proper ones. All are those of one domain, with no part from moving walls, hopping defects or a change of phase. Axes 1, 2 and 3 are x, y and z, which lie along or near each cell's a, b and c. In the polar phase a is the long axis, and c points along the polarisation as counted from the fluorite structure. The tetragonal phase has a cell like the fluorite's, and its fourfold axis is that of its largest shift, which is usually a. d33f is along c, with the plane across it clamped. A mean is a third of the trace. The effective polar frequency is that at which one vibration with all the Born charges' strength would give the ions' part of the permittivity. The shifts are means along axis 3, for a field or a strain along it, and linearity is tested only there. Coordinations are Hoppe's effective ones.", "known_errors": ["Mean errors of r²SCAN+rVV10 against measurements at room temperature, with marks that were set beforehand: monoclinic and polar fluorites' static permittivity, 17% on 4 values (mark 25%); bulk yttria-stabilised zirconia's static permittivity, 21% on 4 values (mark 20%) and 44% on 1 change with doping, which misses; doped tetragonal and cubic films' static permittivity, 41% on 6 values (mark 25%), which misses; yttria-stabilised zirconia's optical permittivity, 9% on 1 value (mark 10%).", "For HfO2 and its alloys alone, the sizes were off by these amounts: static permittivity −31 to +145% (8 values).", "For ZrO2 and its alloys alone, the sizes were off by these amounts: static permittivity −11 to +27% (6 values); optical permittivity +9% (1 value).", "Laboratories differ by up to about half on these permittivities. Stiffnesses, piezoelectric constants, strained films and uncompensated vacancies weren't checked against measurements.", "Against denser k-meshes, in one or two doped cells, the semilocal permittivities, stiffnesses and e33 moved by 0.2% at most, and the shears' e by under 2%, but the one k-point splits tetragonal HfO2's two equal principal values by up to 6%.", "In 16 polar cells VASP, along our DFT code's patterns of shifts, differed on average by 2.9% in the ions' part of ε33, 3.7% in e33 and 0.6% in C33.", "In 3 doped hafnias, the standard deviation between two or three quasi-random arrangements was 0 to 2% in the monoclinic phase's mean static permittivity, 1 to 5% in the polar one's, 18 to 39% in the tetragonal one's and 7 to 43% in e33.", "In 5 doped zirconias, the standard deviation between two or three quasi-random arrangements was 0 to 1% in the monoclinic phase's mean static permittivity, 1 to 10% in the polar one's, 2 to 7% in the tetragonal one's and 3 to 32% in e33."], "doubts": ["Some of these results are doubtful; see the notes after them."], "phases": {"polar orthorhombic (Pca2₁)": {"mean_static_permittivity": {"r²SCAN+rVV10": 20.7, "r²SCAN": 21.3, "PBEsol": 22.0, "LDA": 20.9, "HSE06": 20.7}, "static_permittivity_11_22_33": {"r²SCAN+rVV10": [18.7, 21.4, 22.0], "r²SCAN": [19.2, 22.2, 22.6], "PBEsol": [19.9, 23.1, 23.0], "LDA": [18.8, 21.9, 21.8], "HSE06": [18.6, 21.3, 22.1]}, "mean_optical_permittivity": {"r²SCAN+rVV10": 4.61, "r²SCAN": 4.58, "PBEsol": 5.0, "LDA": 5.02, "HSE06": 4.3}, "e33_C_per_m2": {"r²SCAN+rVV10": -1.19, "r²SCAN": -1.06, "PBEsol": -1.11, "LDA": -1.24, "HSE06": -1.03}, "e31_C_per_m2": {"r²SCAN+rVV10": -1.13, "r²SCAN": -1.38, "PBEsol": -1.11, "LDA": -0.81, "HSE06": -1.41}, "e32_C_per_m2": {"r²SCAN+rVV10": -1.42, "r²SCAN": -1.41, "PBEsol": -1.36, "LDA": -1.33, "HSE06": -1.36}, "e15_C_per_m2": {"r²SCAN+rVV10": -0.18, "r²SCAN": -0.25, "PBEsol": -0.18, "LDA": -0.09, "HSE06": -0.26}, "e24_C_per_m2": {"r²SCAN+rVV10": 0.53, "r²SCAN": 0.51, "PBEsol": 0.56, "LDA": 0.6, "HSE06": 0.44}, "d33_pm_per_V": {"r²SCAN+rVV10": -1.8, "r²SCAN": -1.2, "PBEsol": -1.6, "LDA": -2.2, "HSE06": -1.2}, "d31_pm_per_V": {"r²SCAN+rVV10": -1.4, "r²SCAN": -2.6, "PBEsol": -1.6, "LDA": -0.2, "HSE06": -2.9}, "d32_pm_per_V": {"r²SCAN+rVV10": -2.6, "r²SCAN": -2.4, "PBEsol": -2.6, "LDA": -2.6, "HSE06": -2.2}, "d15_pm_per_V": {"r²SCAN+rVV10": -2.2, "r²SCAN": -3.3, "PBEsol": -2.3, "LDA": -1.1, "HSE06": -3.5}, "d24_pm_per_V": {"r²SCAN+rVV10": 5.9, "r²SCAN": 5.8, "PBEsol": 6.8, "LDA": 6.9, "HSE06": 4.9}, "d33f_pm_per_V": {"r²SCAN+rVV10": -3.08, "r²SCAN": -2.74, "PBEsol": -3.0, "LDA": -3.23, "HSE06": -2.64}, "C11_C22_C33_GPa": {"r²SCAN+rVV10": [373, 379, 384], "r²SCAN": [353, 378, 384], "PBEsol": [355, 363, 368], "LDA": [388, 382, 384], "HSE06": [345, 384, 390]}, "C23_C13_C12_GPa": {"r²SCAN+rVV10": [128, 118, 148], "r²SCAN": [127, 109, 138], "PBEsol": [125, 116, 143], "LDA": [134, 133, 162], "HSE06": [127, 105, 135]}, "C44_C55_C66_GPa": {"r²SCAN+rVV10": [89, 82, 116], "r²SCAN": [88, 77, 111], "PBEsol": [83, 76, 109], "LDA": [87, 84, 117], "HSE06": [89, 75, 110]}, "Hill_bulk_and_shear_moduli_GPa": {"r²SCAN+rVV10": [214, 105], "r²SCAN": [207, 103], "PBEsol": [206, 99], "LDA": [223, 104], "HSE06": [205, 103]}, "gap_eV": {"r²SCAN+rVV10": 4.0, "r²SCAN": 4.09, "PBEsol": 3.6, "LDA": 3.55, "HSE06": 5.21}, "lattice_constants_A": {"r²SCAN+rVV10": [5.241, 5.023, 5.085], "r²SCAN": [5.257, 5.034, 5.1], "PBEsol": [5.238, 5.022, 5.083], "LDA": [5.19, 4.981, 5.038], "HSE06": [5.256, 5.039, 5.102]}, "what_explains_them_in_r²SCAN+rVV10": {"volume_per_cation_site_A3": 33.46, "density_g_per_cm3": 9.967, "by_element": {"Ca": {"coordination": 5.9, "bond_A": 2.303, "bader_charge_e": 1.58, "mean_born_charge_e": 2.54, "shift_against_O_pm_per_MV_per_cm": 0.83, "shift_against_O_pm_per_percent_of_strain": -1.75}, "Hf": {"coordination": 6.6, "bond_A": 2.124, "bader_charge_e": 2.72, "mean_born_charge_e": 5.14, "shift_against_O_pm_per_MV_per_cm": 0.74, "shift_against_O_pm_per_percent_of_strain": -0.89}, "O": {"coordination": 3.4, "bond_A": 2.128, "bader_charge_e": -1.37, "mean_born_charge_e": -2.57}}, "largest_shear_stress_that_the_held_shape_leaves_GPa": 0.3, "anions'_mean_polar_shift_A": 0.268, "vacancies'_and_guest_anions'_sites": [{"what": "anion vacancy", "bonded_sites": ["Ca", "Hf", "Hf"], "nearest_dopant_A": 2.0, "nearest_vacancy_A": 6.9}, {"what": "anion vacancy", "bonded_sites": ["Ca", "Hf", "Hf"], "nearest_dopant_A": 2.0, "nearest_vacancy_A": 6.9}], "effective_polar_frequency_per_cm": 305, "ions'_part_of_the_permittivity_33": {"linear": 17.4, "between fields of ±1 MV/cm": 17.5}, "with_the_ions_clamped": {"e33_C_per_m2": 0.53, "C33_GPa": 432}, "ions'_part_of_e33_C_per_m2": {"linear": -1.72, "between strains of ±0.5%": -1.72}}}, "tetragonal (P4₂/nmc)": {"mean_static_permittivity": {"r²SCAN+rVV10": 27.8, "r²SCAN": 29.8, "PBEsol": 28.9, "LDA": 27.9, "HSE06": 30.1}, "static_permittivity's_principal_values": {"r²SCAN+rVV10": [25.7, 26.0, 31.7], "r²SCAN": [27.1, 27.7, 34.6], "PBEsol": [26.2, 27.5, 32.8], "LDA": [24.6, 26.8, 32.4], "HSE06": [25.6, 28.2, 36.4]}, "mean_optical_permittivity": {"r²SCAN+rVV10": 4.63, "r²SCAN": 4.6, "PBEsol": 5.02, "LDA": 5.04, "HSE06": 4.32}, "Hill_bulk_and_shear_moduli_GPa": {"r²SCAN+rVV10": [218, 85]}, "gap_eV": {"r²SCAN+rVV10": 4.72, "r²SCAN": 4.75, "PBEsol": 4.18, "LDA": 4.17, "HSE06": 5.93}, "lattice_constants_A": {"r²SCAN+rVV10": [5.13, 5.09, 5.089], "r²SCAN": [5.147, 5.103, 5.102], "PBEsol": [5.127, 5.088, 5.087], "LDA": [5.078, 5.044, 5.042], "HSE06": [5.148, 5.103, 5.1]}, "share_of_Hf_and_Zr_with_eight_bonds_of_those_that_vacancies_allow": {"r²SCAN+rVV10": 0.36, "r²SCAN": 0.36, "PBEsol": 0.36, "LDA": 0.49, "HSE06": 0.44}, "what_explains_them_in_r²SCAN+rVV10": {"volume_per_cation_site_A3": 33.22, "density_g_per_cm3": 10.038, "by_element": {"Ca": {"coordination": 6.6, "bond_A": 2.361, "bader_charge_e": 1.6, "mean_born_charge_e": 2.54, "shift_against_O_pm_per_MV_per_cm": 0.78}, "Hf": {"coordination": 6.7, "bond_A": 2.132, "bader_charge_e": 2.73, "mean_born_charge_e": 5.18, "shift_against_O_pm_per_MV_per_cm": 0.96}, "O": {"coordination": 3.4, "bond_A": 2.14, "bader_charge_e": -1.37, "mean_born_charge_e": -2.59}}, "largest_shear_stress_that_the_held_shape_leaves_GPa": 0.9, "anions'_mean_tetragonal_shift_along_a_b_c_A": [0.21, 0.04, 0.08], "vacancies'_and_guest_anions'_sites": [{"what": "anion vacancy", "bonded_sites": ["Ca", "Hf", "Hf", "Hf"], "nearest_dopant_A": 2.1, "nearest_vacancy_A": 3.3}, {"what": "anion vacancy", "bonded_sites": ["Ca", "Hf", "Hf", "Hf"], "nearest_dopant_A": 2.1, "nearest_vacancy_A": 3.3}], "effective_polar_frequency_per_cm": 254, "ions'_part_of_the_permittivity_33": {"linear": 24.2, "between fields of ±1 MV/cm": 24.3}}}, "monoclinic (P2₁/c)": {"mean_static_permittivity": {"r²SCAN+rVV10": 16.9, "r²SCAN": 17.3, "PBEsol": 17.8, "LDA": 16.9, "HSE06": 16.8}, "static_permittivity's_principal_values": {"r²SCAN+rVV10": [14.4, 17.6, 18.7], "r²SCAN": [14.8, 18.0, 19.1], "PBEsol": [15.2, 18.5, 19.8], "LDA": [14.4, 17.6, 18.8], "HSE06": [14.6, 17.3, 18.4]}, "mean_optical_permittivity": {"r²SCAN+rVV10": 4.45, "r²SCAN": 4.42, "PBEsol": 4.81, "LDA": 4.84, "HSE06": 4.15}, "Hill_bulk_and_shear_moduli_GPa": {"r²SCAN+rVV10": [204, 94]}, "gap_eV": {"r²SCAN+rVV10": 3.95, "r²SCAN": 4.05, "PBEsol": 3.56, "LDA": 3.49, "HSE06": 5.18}, "lattice_constants_A": {"r²SCAN+rVV10": [5.298, 5.123, 5.173], "r²SCAN": [5.317, 5.139, 5.181], "PBEsol": [5.296, 5.123, 5.174], "LDA": [5.244, 5.077, 5.135], "HSE06": [5.32, 5.15, 5.177]}, "what_explains_them_in_r²SCAN+rVV10": {"angles_deg": [90.0, 90.0, 99.1], "volume_per_cation_site_A3": 34.66, "density_g_per_cm3": 9.623, "by_element": {"Ca": {"coordination": 5.8, "bond_A": 2.261, "bader_charge_e": 1.57, "mean_born_charge_e": 2.51, "shift_against_O_pm_per_MV_per_cm": 0.48}, "Hf": {"coordination": 6.6, "bond_A": 2.121, "bader_charge_e": 2.72, "mean_born_charge_e": 5.07, "shift_against_O_pm_per_MV_per_cm": 0.51}, "O": {"coordination": 3.4, "bond_A": 2.127, "bader_charge_e": -1.36, "mean_born_charge_e": -2.53}}, "largest_shear_stress_that_the_held_shape_leaves_GPa": 0.2, "vacancies'_and_guest_anions'_sites": [{"what": "anion vacancy", "bonded_sites": ["Ca", "Hf", "Hf"], "nearest_dopant_A": 2.1, "nearest_vacancy_A": 4.7}, {"what": "anion vacancy", "bonded_sites": ["Ca", "Hf", "Hf"], "nearest_dopant_A": 2.0, "nearest_vacancy_A": 4.7}], "effective_polar_frequency_per_cm": 340, "ions'_part_of_the_permittivity_33": {"linear": 13.0, "between fields of ±1 MV/cm": 13.0}}}}, "changes": {"from": "HfO2, stress-free", "the polar phase's mean static permittivity": {"r²SCAN+rVV10": -0.2, "r²SCAN": -0.3, "PBEsol": -0.3, "LDA": -0.2, "HSE06": -0.1, "methods_agree_on_the_sign": "too close to tell"}, "the polar phase's e33, in C/m²": {"r²SCAN+rVV10": 0.21, "r²SCAN": 0.21, "PBEsol": 0.23, "LDA": 0.23, "HSE06": 0.27, "methods_agree_on_the_sign": "yes"}, "the polar phase's d33 with its plane clamped, in pm/V": {"r²SCAN+rVV10": 0.34, "r²SCAN": 0.36, "PBEsol": 0.42, "LDA": 0.41, "HSE06": 0.47, "methods_agree_on_the_sign": "yes"}, "the tetragonal phase's mean static permittivity": {"r²SCAN+rVV10": -51.8, "r²SCAN": -92.3, "PBEsol": -56.5, "LDA": -28.3, "HSE06": -51.2, "methods_agree_on_the_sign": "yes"}, "the monoclinic phase's mean static permittivity": {"r²SCAN+rVV10": -0.4, "r²SCAN": -0.3, "PBEsol": -0.4, "LDA": -0.6, "HSE06": -0.2, "methods_agree_on_the_sign": "too close to tell"}}, "r²SCAN+rVV10_structure_of_the_polar_phase": {"cell_A": [[10.482, 0.0, 0.0], [0.0, 10.045, 0.0], [0.0, 0.0, 10.169]], "fractional_positions": {"Ca": "0.9879 0.9941 0.9913; 0.7621 0.4907 0.7467", "Hf": "0.9825 0.9898 0.5039; 0.0158 0.7547 0.7517; 0.0184 0.7576 0.2497; 0.9834 0.4862 0.9951; 0.9800 0.4932 0.5032; 0.0125 0.2589 0.7476; 0.0097 0.2682 0.2675; 0.7669 0.9857 0.7462; 0.7703 0.9952 0.2527; 0.7424 0.7678 0.0182; 0.7344 0.7601 0.4968; 0.7670 0.4928 0.2499; 0.7344 0.2558 0.0011; 0.7317 0.2572 0.5025; 0.4838 0.9885 0.9973; 0.4814 0.9927 0.4979; 0.4991 0.7644 0.7395; 0.5154 0.7591 0.2498; 0.4917 0.4918 0.0026; 0.4861 0.4869 0.5023; 0.5190 0.2566 0.7500; 0.5180 0.2574 0.2507; 0.2571 0.9902 0.7539; 0.2643 0.9891 0.2515; 0.2327 0.7562 0.0001; 0.2304 0.7575 0.4990; 0.2675 0.4906 0.7467; 0.2683 0.4904 0.2477; 0.2520 0.2639 0.9909; 0.2341 0.2568 0.4986", "O": "0.8559 0.8426 0.8706; 0.8814 0.8483 0.6244; 0.8689 0.8567 0.3772; 0.8779 0.8471 0.1339; 0.9393 0.5896 0.8262; 0.8199 0.5929 0.5516; 0.9362 0.5865 0.3143; 0.8128 0.5851 0.0610; 0.8793 0.3346 0.8839; 0.8838 0.3488 0.6210; 0.8650 0.3557 0.3779; 0.8877 0.3571 0.1312; 0.9305 0.0829 0.7882; 0.8094 0.0810 0.5596; 0.9369 0.0911 0.3207; 0.8201 0.0994 0.0832; 0.6130 0.8629 0.8757; 0.6269 0.8914 0.6259; 0.6142 0.8940 0.3755; 0.6328 0.9019 0.1267; 0.5750 0.6525 0.5825; 0.6840 0.6634 0.3151; 0.5721 0.6599 0.0708; 0.6136 0.3842 0.8810; 0.6241 0.3842 0.6204; 0.6180 0.3965 0.3739; 0.6368 0.3918 0.1272; 0.6767 0.1446 0.8290; 0.5663 0.1528 0.5742; 0.6809 0.1601 0.3229; 0.5609 0.1570 0.0726; 0.3629 0.8567 0.8730; 0.3755 0.8586 0.6222; 0.3659 0.8527 0.3738; 0.3865 0.8555 0.1220; 0.4531 0.5907 0.8223; 0.3243 0.5945 0.5742; 0.4336 0.5886 0.3192; 0.3181 0.5848 0.0689; 0.3716 0.3597 0.8706; 0.3817 0.3522 0.6236; 0.3665 0.3554 0.3733; 0.3888 0.3556 0.1235; 0.4245 0.0922 0.8248; 0.3135 0.0909 0.5738; 0.4303 0.0911 0.3227; 0.3055 0.0884 0.0709; 0.1211 0.8809 0.8702; 0.1303 0.8952 0.6237; 0.1162 0.8934 0.3770; 0.1392 0.8852 0.1302; 0.1910 0.6555 0.8193; 0.0707 0.6569 0.5731; 0.1856 0.6564 0.3229; 0.0722 0.6474 0.0761; 0.1254 0.3951 0.8753; 0.1354 0.3932 0.6261; 0.1173 0.3988 0.3763; 0.1329 0.3569 0.1229; 0.1685 0.1499 0.8419; 0.0672 0.1617 0.5642; 0.1794 0.1589 0.3156"}}, "notes_on_the_results": {"doubts": ["In every method the tetragonal cell has distorted with the cell's own period, and only 36 to 49% of the Hf and Zr that could have eight bonds keep them. That can halve its permittivity."]}, "run_times": ["one phase's search with PET-MAD, and its r²SCAN+rVV10 relaxations in our DFT code, 3 runs (94 atoms): 1,249 to 2,101 s each on 4 vCPUs (AMD EPYC).", "one phase's search with PET-MAD, and its r²SCAN+rVV10 relaxations in our DFT code, 3 runs (94 atoms): 1,727 to 3,082 s each on 8 vCPUs (AMD EPYC).", "r²SCAN+rVV10 relaxations and responses to fields and strains, for 3 phases, in our DFT code (94 atoms): 4,657 s on 8 vCPUs (AMD EPYC).", "the phases relaxed again in r²SCAN, in our DFT code, with steps from PET-MAD (94 atoms): 186 s on 4 vCPUs (AMD EPYC).", "r²SCAN relaxations and responses to fields and strains, for 3 phases, in our DFT code (94 atoms): 2,326 s on 8 vCPUs (AMD EPYC).", "the phases relaxed again in PBEsol, in our DFT code, with steps from PET-MAD (94 atoms): 142 s on 4 vCPUs (AMD EPYC).", "PBEsol relaxations and responses to fields and strains, for 3 phases, in our DFT code (94 atoms): 2,136 s on 8 vCPUs (AMD EPYC).", "the phases relaxed again in LDA, in our DFT code, with steps from PET-MAD (94 atoms): 191 s on 4 vCPUs (AMD EPYC).", "LDA relaxations and responses to fields and strains, for 3 phases, in our DFT code (94 atoms): 1,774 s on 8 vCPUs (AMD EPYC).", "HSE06 relaxations and responses to fields and strains, for 3 phases, in our DFT code (94 atoms): 524 s on one H100."]}